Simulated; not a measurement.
{"formula": "CrMn3Co4", "space_group": "I4/mmm", "property": "magnetic moments under pressure", "method": {"name": "r²SCAN, from cells of slightly less and more volume with the shape and atoms relaxed, at 0 K", "program": "dft", "known_error": "In our tests of r²SCAN on three strongly magnetic metals, the net moment's fall with pressure was within 12% of the measured one in two of them, but three times too small in YFe₂, and in 29 crystals whose d ln m/d ln V was 1 or more, another meta-GGA found no magnetic order in half, and typically differed by a factor of two in the rest."}, "notes": ["r²SCAN can give V, Cr or Mn moments that are too large, or that the real metal lacks, and may then make it far too soft. In one test, on ten metals in which a third or more of the atoms were of those elements and had at least 1 μB, three bulk moduli were 24 to 43% below the measured ones, and the rest within 18%.", "The remaining notes are on the crystal's structure and ground state.", "r²SCAN puts the magnetic metals Cr, Fe and Co too low in energy beside many of their compounds, so one that has been made can seem unstable, most of all where that element is among its competing phases.", "r²SCAN can give a metal moments that are too large, or that the real one lacks, and can choose the wrong order.", "r²SCAN's large moments on Mn made several metals' volumes over 5% too large in our tests."], "structure": {"cell": {"a": 4.043, "c": 11.613}, "sites": [["Cr", "2a", 0, 0, 0], ["Mn", "2b", 0, 0, 0.5], ["Mn", "4e", 0, 0, 0.2512], ["Co", "8g", 0, 0.5, 0.1233]], "relaxed_in": "r²SCAN", "starting_structure": "a calculated one from the Alexandria database"}, "values": {"log_moment_slope_with_log_volume": 0.78, "hydrostatic_bulk_modulus_GPa": 160}, "ground_state": {"method": "r²SCAN", "program": "dft", "energy_above_hull_meV_per_atom": 95, "magnetic_order": "ferrimagnetic"}, "notes_on_the_results": {"notes": ["With 2% less and more volume (steps of 0.02 in ln V), and the shape and atoms relaxed, in the same magnetic order, the pressure changes by +3.35 and −3.04 GPa, which is a bulk modulus of 160 GPa. Each 1% of volume changes a by 0.32% and c by 0.35%.", "The integral of the spin density's size, which is 2.47 μB per atom, changes by −1.59% when squeezed and by +1.53% when stretched, so d ln m/d ln V is 0.78. The net moment changes by −0.026 and +0.028 μB per formula unit."]}, "run_times": {"this_property": ["r²SCAN relaxation in a fixed cell, 5 runs (8 atoms, 864 k-points, spin-polarised): from 12 s (1 step) to 18 s (3 steps) on 16 vCPUs (Intel Xeon), summing to 75 s."]}}